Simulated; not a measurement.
{"formula": "FeCo2AuN", "space_group": "P4/mmm", "property": "Mössbauer parameters", "of": {"nucleus": "197Au"}, "method": {"name": "r²SCAN", "program": "dft", "known_error": "Those of linear gold(I) were 11 to 38% too small, and those of square-planar gold(III) up to 1.9 mm/s off, most of all where the measured one is near zero. These runs use the DFT code's usual PAW data, as the ground state did."}, "notes": ["The hyperfine field rests on the calculated magnetic order, leaves out its orbital and dipolar parts, which can be as large, and isn't given as a value. It has hardly been tested at this nucleus, and may be several times off.", "Spin–orbit coupling is left out, which can move the gradients at and beside Au. In our tests it moved some heavy elements' by next to nothing, and Bi's in Bi₂Se₃ by over half.", "The gradients are those of the magnetic state, whose order, uneven filling of the orbitals or slight distortion can give a site a gradient or an asymmetry that the structure's symmetry forbids.", "The line was fitted to shifts from −1.47 to +2.45 mm/s, so one outside that range may be further off.", "The remaining notes are on the crystal's structure and ground state.", "r²SCAN can give a metal moments that are too large, or that the real one lacks, and can choose the wrong order.", "r²SCAN puts the magnetic metals Cr, Fe and Co too low in energy beside many of their compounds, so this crystal's energy above the hull may be too high."], "values": {"sites": {"Au": {"isomer_shift_mm_per_s": null, "quadrupole_splitting_mm_per_s": 0.23, "Vzz_1e21_V_per_m2": 2.14, "asymmetry": 0, "Vzz_axis": "along c", "contact_hyperfine_field_T": null}}}, "structure": {"cell": {"a": 3.811, "c": 3.91}, "sites": [["Fe", "1a", 0, 0, 0], ["Co", "2e", 0, 0.5, 0.5], ["Au", "1c", 0.5, 0.5, 0], ["N", "1b", 0, 0, 0.5]], "relaxed_in": "r²SCAN", "starting_structure": "a calculated one from the Alexandria database"}, "ground_state": {"method": "r²SCAN", "program": "dft", "energy_above_hull_meV_per_atom": 62, "magnetic_order": "ferromagnetic"}, "notes_on_the_results": {"notes": ["The parameters are for atoms at rest. Velocities are for the γ ray of 77.3 keV. The splitting has the sign of eQVzz, for the ground level's tabulated quadrupole moment Q of +547 mb (Stone, IAEA, INDC(NDS)-0833, 2021).", "At Au the isomer shift comes out as +2.63 mm/s.", "At Au the calculation gives a contact hyperfine field of −187.0 T, counted as positive along the crystal's net spin moment.", "By Löwdin's projections in the DFT code, Au's d orbitals hold 9.70 electrons, and dxy + dx²−y² − (dxz + dyz)/2 − dz² is 0.00, with z along the axis of Vzz. These counts move charge from anions to cations, so they compare only between sites with like neighbours, and to about 0.03 electron. A positive imbalance makes Vzz more positive, but uneven p orbitals, which aren't counted, often outweigh it.", "The isomer shift is against a source in Pt, from the density at the nucleus by a straight line that is fitted to the measured shifts of 12 sites. It misses those by nearly a fifth of their range, so the shift isn't given as a value."]}, "run_times": {"this_property": ["r²SCAN single point with electric field gradients (5 atoms, 6,750 k-points, spin-polarised): 2.4 min on 4 vCPUs (Intel Xeon).", "r²SCAN single point with electric field gradients on a coarser k-mesh as a check (5 atoms, 3,168 k-points, spin-polarised): 67 s on 4 vCPUs (Intel Xeon).", "r²SCAN single point (5 atoms, 1,458 k-points, spin-polarised): 44 s on 4 vCPUs (AMD EPYC).", "Together these used 17 vCPU-minutes."]}}